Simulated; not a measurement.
{"formula": "Ga3AlP4", "space_group": "I-42m", "property": "refractive index and optical absorption", "method": {"name": "r²SCAN by independent particles, moved to HSE06's gap, without excitons, local fields, phonons or spin–orbit coupling", "program": "dft", "known_error": "In our tests on 54 crystals with direct gaps over 1.2 eV, it missed the refractive index measured below the gap by 3% on average, while Abbe numbers were about a quarter too high, and absorption near the edge was often only half the measured."}, "notes": ["The onsets share the error of HSE06's gap. In our tests on 150 semiconductors to which it gave 1 to 4 eV, HSE06 missed the measured gap by 0.3 eV on average, and was up to about 1 eV too narrow in ionic ones.", "The remaining notes are on the crystal's structure and ground state.", "The gap in r²SCAN is typically 20 to 30% too narrow, by our tests."], "values": {"refractive_index_at_long_wavelengths": 2.91, "electronic_permittivity": 8.49, "refractive_index_at_589_nm": 3.16, "birefringence_at_long_wavelengths": 0.0, "birefringence_at_589_nm": 0.001, "abbe_number": null, "onset_of_direct_absorption_at_1_per_μm_eV": 3.2, "onset_above_band_gap_eV": 0.92, "onset_of_direct_absorption_at_10_per_μm_eV": 3.57, "direct_absorption_at_589_nm_per_μm": 0, "efficiency_of_an_ideal_solar_cell_0.5_μm_thick_by_direct_absorption_percent": 6.0}, "structure": {"cell": {"a": 5.459, "c": 10.918}, "sites": [["Ga", "2a", 0, 0, 0], ["Ga", "4d", 0, 0.5, 0.25], ["Al", "2b", 0, 0, 0.5], ["P", "8i", 0.2502, 0.2502, 0.375]], "relaxed_in": "r²SCAN", "starting_structure": "a calculated one from the Alexandria database"}, "ground_state": {"method": "r²SCAN", "program": "dft", "energy_above_hull_meV_per_atom": 3, "magnetic_order": "none"}, "notes_on_the_results": {"notes": ["Every transition is moved up by 0.37 eV, which makes the least direct gap 2.30 eV, as in HSE06. That is also its band gap, to within 0.02 eV.", "The transition across r²SCAN's least direct gap, at Γ, is weak: its Kane energy 2|p|²/m is 0.02 eV, as a mean over polarisations (0.02 across c and 0.00 along c). That is summed over the 3 transitions within about 0.03 eV of the lowest. The first transition at that point whose mean Kane energy is 1 eV or more lies 0.23 eV higher.", "Direct absorption that is under 1 per μm, but can still matter in a thick piece, begins at the least direct gap of 2.30 eV.", "Up to 9 eV, the mean ε₂, smoothed, has a peak of 34 at 5.1 eV.", "The mean index rises by 0.2254 from 656 to 486 nm, for an Abbe number of 9.6, which doesn't count, since the crystal absorbs at or near those wavelengths.", "Sunlight (AM1.5G) offers 9.2 mA/cm² above the band gap of 2.28 eV, of which a film 500 nm thick on a mirror, with no reflection at its front, absorbs 3.3. With only the radiative loss of a perfect absorber with that gap, a film's efficiency would be 6.0%."]}, "run_times": {"this_property": ["HSE06 single point with band energies (8 atoms, 75 k-points, bands at 3 k-points): 30 s on 16 vCPUs (AMD EPYC).", "r²SCAN single point with independent-particle optics, 2 runs (8 atoms, 5×5×5 k-mesh): 6 s (1 k-point for the optics, 14 empty bands) and 49 s (32 empty bands) on 4 vCPUs (AMD EPYC).", "Together these used 12 vCPU-minutes."]}}